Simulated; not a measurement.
{"formula": "Sc2Rh5SnGe2", "space_group": "P4/mbm", "property": "optical response and colour of a metal", "method": {"name": "r²SCAN", "program": "dft", "known_error": "In our tests on 21 metals, its reflectance near 633 nm missed the measured one by 4 percentage points in the median, but by 19 to 28 in copper, TiN and AuAl₂, and in an earlier test by 38 in VN."}, "notes": ["The spectrum is that of independent particles, without local fields or spin–orbit coupling. The free electrons' damping isn't calculated, but taken as 0.1 eV. The transitions between bands are smeared by 0.1 eV, and their lifetimes, which would smooth peaks and dips, are left out.", "A reflectance is a flat surface's at normal incidence, and the colour is that of its mirror reflection in daylight. They and ε are means over polarisations. The film is free-standing and has that mean ε, and the sunlight is AM1.5G. The sphere is far smaller than the wavelength, and a value for a range is a mean over photon energy.", "The lowest plasmon is taken as the first energy at which ε₁ rises through zero with an ε₂ under 2, or under 5 if that zero is sharp. The strongest peak of energy loss can lie far higher. Over 8 eV ε₁ often grazes zero, so the plasmon can be many eV wide, and another zero could have counted. Its energy hasn't been tested against measurement."], "values": {"unscreened_plasma_energy_of_free_electrons_eV": 3.81, "least_unscreened_plasma_energy_over_polarisations_eV": 1.91, "polarisation_of_plasmon_and_onset": "along c", "lowest_plasmon_eV": 18.31, "interband_onset_eV": null, "reflectance_percent": {"450 nm": 45, "550 nm": 50, "633 nm": 53, "650 nm": 53}, "permittivity_at_633_nm": {"ε1": 6.7, "ε2": 18}, "interband_ε2": {"0.5 eV": 56, "0.75 eV": 33, "1 eV": 23, "1.25 eV": 21, "1.5 eV": 18, "2 eV": 19, "3 eV": 16, "5 eV": 8.2}, "colour_CIELAB": {"L*": 76, "a*": 2, "b*": 4, "C*": 5}, "sunlight_absorbed_by_an_opaque_piece_percent": 45, "daylight_through_a_10_nm_film_percent": 25, "width_of_hyperbolic_range_eV": 0.0, "absorption_of_a_small_sphere_in_water_um2_per_um3": {"400 to 700 nm": 14, "700 to 1350 nm": 4.6}, "mean_interband_ε2_from_800_to_2500_nm": 28}, "structure": {"cell": {"a": 9.458, "c": 3.603}, "sites": [["Sc", "4g", 0.1734, 0.6734, 0], ["Rh", "2c", 0, 0.5, 0.5], ["Rh", "8j", 0.0715, 0.2089, 0.5], ["Sn", "2a", 0, 0, 0], ["Ge", "4g", 0.3755, 0.8755, 0]], "relaxed_in": "r²SCAN", "starting_structure": "a calculated one from the Alexandria database"}, "ground_state": {"method": "r²SCAN", "program": "dft", "energy_above_hull_meV_per_atom": 65, "magnetic_order": "none"}, "notes_on_the_results": {"notes": ["The free electrons' plasma energy is 3.81 eV (1.9 across c and 6.0 along c). The plasmon is given for light polarised along c, where the crystal conducts best. That polarisation's ε₁ first rises through zero at 2.36 eV, but with an ε₂ of 10 that is too damped to count as a plasmon. The lowest zero that is sharp, or has little loss, is the plasmon at 18.31 eV.", "For light polarised along c, the ε₂ of the transitions between bands is already over 1 at 0.3 eV, the lowest energy that is looked at, so no onset is given. A clear window, in which it stays under 1 just above the plasmon, is looked for only where the plasmon lies under 5 eV.", "At 633 nm, by axis, ε is 13 + 22i across c and −6.4 + 11i along c. Depending on the polarisation, it reflects 50% across c and 59% along c, a contrast of 9 points.", "The absorption of a small sphere of it in water has no strong, clear peak between 0.5 and 5 eV, but rises to 58 μm² per μm³ by 5 eV. The sphere's plasmon needs ε₁ near −3.5 and a small ε₂.", "From 0.75 eV to 2.35 eV, ε₁ is negative for one polarisation and positive for another, and that is the widest of several such stretches. But to count as hyperbolic it has to be larger in size than ε₂ in both, and no such range is 0.05 eV wide. Within that stretch it comes nearest at 1.80 eV, where ε is 14 + 17i across c and −9.8 + 12i along c."]}, "run_times": {"this_property": ["r²SCAN single point with independent-particle optics (20 atoms, 192 k-points, 96-point k-mesh for the optics, 321 bands, k·p interpolation between the k-points): 13 min on 4 vCPUs (Intel Xeon)."]}}